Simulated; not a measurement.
{"formula": "GaBO3", "space_group": "Pnma", "property": "band gap under pressure", "method": {"name": "r²SCAN, from cells of slightly less and more volume with the shape and atoms relaxed, at 0 K", "program": "dft", "known_error": "In our tests of r²SCAN on nine mostly stiff crystals without moments, the gap's dE/d ln V was on average 1.0 eV from the measured one and its dE/dP 7 meV per GPa, though a soft crystal's error per GPa can be many times that."}, "notes": ["The remaining notes are on the crystal's structure and ground state.", "The gap in r²SCAN is typically 20 to 30% too narrow, by our tests."], "values": {"gap_slope_with_pressure_meV_per_GPa": 61.4, "gap_slope_with_log_volume_eV": -12.3, "least_direct_gap_slope_with_log_volume_eV": -12.3, "hydrostatic_bulk_modulus_GPa": 201}, "structure": {"cell": {"a": 5.533, "b": 7.349, "c": 4.351}, "sites": [["Ga", "4a", 0, 0, 0], ["B", "4c", 0.1288, 0.25, 0.4978], ["O", "4c", 0.0358, 0.25, 0.2072], ["O", "8d", 0.1855, 0.0898, 0.6486]], "relaxed_in": "r²SCAN", "starting_structure": "a calculated one from the Open Quantum Materials Database"}, "ground_state": {"method": "r²SCAN", "program": "dft", "energy_above_hull_meV_per_atom": 54, "band_gap_eV": 4.52, "magnetic_order": "none"}, "notes_on_the_results": {"notes": ["With 2% less and more volume (steps of 0.02 in ln V), and the shape and atoms relaxed, the pressure changes by +4.20 and −3.83 GPa, which is a bulk modulus of 201 GPa. Each 1% of volume changes a by 0.45%, b by 0.31% and c by 0.24%.", "The r²SCAN gap changes by +247 meV when squeezed and by −246 meV when stretched, so dE/d ln V is −12.32 eV and dE/dP is 61.4 meV per GPa.", "The least direct gap changes by +248 meV when squeezed and by −246 meV when stretched, so its dE/d ln V is −12.35 eV and its dE/dP is 61.5 meV per GPa.", "The remaining notes are on the crystal's structure and ground state.", "The crystal lies 54 meV per atom above another structure of this formula, a measured one (COD 1520321) in space group R-3c."]}, "run_times": {"this_property": ["r²SCAN relaxation in a fixed cell, 6 runs (20 atoms, 224 k-points): from 8 s (2 steps) to 16 s (5 steps) on 16 vCPUs (AMD EPYC), summing to 72 s.", "r²SCAN single point with band energies (20 atoms, 72 k-points, bands at 58 k-points): 6 s on 16 vCPUs (AMD EPYC).", "r²SCAN single point with band energies, 2 runs (20 atoms, 48 k-points, bands at 43 k-points): 14 to 15 s each on 4 vCPUs (Intel Xeon).", "Together these used 23 vCPU-minutes."]}}